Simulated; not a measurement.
{"step": "SiCl2I2* → SiCl2I* + I*", "face": "CoSi₂(111)", "about": "Part of a network of reactions for the thermal atomic layer deposition of CoSi2 on itself. The slab was cut from the crystal at rev-vdW-DF2's lattice (a = 5.349 Å), and is 10.7 Å thick, with its lowest 50% of atoms held and Si outermost. In rev-vdW-DF2 it had the lowest surface energy of 18 endings of 9 low-index faces that aren't polar, each in its smallest cell, at chemical potentials midway between those of the film's equilibria with its two neighbouring solids. In rev-vdW-DF2's tests of this slab with Cl, CO and an adatom, a finer k-mesh than the energies' moved an energy of adsorption by up to 0.02 eV (1.6%), a wider cell (where the site was the same) by 0.01 eV (1.2%), and more held layers by 0.09 eV (7.5%), where the percentages are of those energies' mean size.", "method": "Plane-wave PAW DFT in our DFT code. rev-vdW-DF2 made the structures and vibrations, from starts that learned potentials proposed, and r²SCAN+rVV10, optB88-vdW and RPBE are single points on those structures. optB88-vdW is close kin to rev-vdW-DF2, so their agreement shows little, and RPBE has no dispersion, so it binds large fragments too weakly. A star marks what is adsorbed. Each fragment is alone in its cell on a clean face, where a film that grows is crowded and rough. Energies are electronic, with no zero-point energy unless they say so. The slab is Co36Si72, with its lowest 54 atoms held, in a cell of 1.12 nm² by 30 Å, with a dipole correction. Its k-mesh is 2×2 shifted for structures and 3×3 shifted for energies, which are extrapolated from a Gaussian smearing of 0.2 eV. Each energy had a search for lower electronic states. rev-vdW-DF2's also tested for a magnet, and the other methods have spin only where it found one. Wavenumbers are with the slab held still, so by the reduced mass the stretch of a bond to one of its atoms is too low, by up to about half where that atom is much the lighter. Reactants and products are each at their lowest found, and apart, from runs that aren't among those timed here. For a metal complex that any cycle doses, a whole silane, H2, O2, O3 and N2O, that is only among the forms in which it lands from the gas. Free molecules and solids were relaxed in rev-vdW-DF2 too, in cells and meshes of their own, and each method has one cutoff for them and the slab. Atoms count as bonded within 1.22 times the sum of their covalent radii plus 0.1 Å, and hollows of different stacking aren't told apart.", "search": "The learned potential PET-MAD began 18 scans and 40 guesses with the bonds half made, and refined the lowest, which it also tried at 24 other places. Another learned potential climbed from 32 copies of the lowest tops. DFT tried 4 of the lowest paths, and a lower one may exist. Moves between sites and conformers are taken to be faster than the step. One calculator jumped between all these structures, which is the likely cause of any warning on its trajectory's energy.", "known_errors": ["Against 15 barriers of small molecules on Ru, Rh, Ir and NiAl, derived from measurements (three are those of functionals that match molecular beams, one of them RPBE), the mean absolute error was 0.41 eV (46% of the mean size) in rev-vdW-DF2, 0.50 (55%) in r²SCAN+rVV10, 0.35 (39%) in optB88-vdW and 0.16 (18%) in RPBE. On average rev-vdW-DF2 put the 7 from the gas 0.56 eV (77%) too low, the 5 splittings on the surface 0.29 eV (31%) too low and the 3 recombinations 0.28 eV (22%) too high. In rev-vdW-DF2, 29 differences between them of over 0.2 eV (0.87 on average) were 58% off, and 86% had the right sign. So rev-vdW-DF2 missed our pass mark (0.2 eV and 25%, with differences under 50% off and 85% right in sign). RPBE met it. Trends between faces are barely tested. No measured case had a halogen, a precursor or a large ligand, or was on Mo or a silicide.", "A random 162 steps were searched again on PET-MAD alone, about three times as hard and from another seed. In rev-vdW-DF2 its top was over 0.1 eV lower (about 14% of a typical barrier) in 24, and that much higher in 11. Only 10 of the lower ones were converged saddles that lead to the products, and those were at most 0.5 eV lower.", "As a test of the program alone, VASP made r²SCAN+rVV10 single points on the same structures for 1099 steps of smaller fragments without spin. Its barriers differed from our DFT code's by a mean 0.004 eV (0.6% of their mean size), and by at most 0.03."], "outcome": "The top is a saddle that was converged on DFT's forces, with a negative curvature along its mode. DFT relaxations from its two sides gave the structures before and after it. Those could stop at 0.05 eV/Å, so either may be a shelf and no true minimum.", "top_above_the_reactants_eV": {"rev-vdW-DF2": 0.35, "r²SCAN+rVV10": 0.36, "optB88-vdW": 0.44, "RPBE": 0.57, "range": "0.22 eV, 51% of their mean size (0.09 eV without RPBE)"}, "top_above_the_free_molecule_eV": {"rev-vdW-DF2": -0.23, "r²SCAN+rVV10": -0.23, "optB88-vdW": -0.27, "RPBE": 0.86, "range": "1.13 eV, 284% of their mean size (0.04 eV without RPBE)", "signs": "differ, but only by RPBE's"}, "reaction_energy_eV": {"rev-vdW-DF2": -1.41, "r²SCAN+rVV10": -1.61, "optB88-vdW": -1.25, "RPBE": -0.94, "range": "0.67 eV, 51% of their mean size (0.36 eV without RPBE)", "signs": "agree"}, "rates": {"about": "By transition-state theory, at kT/h over the highest in free energy of the top and the two sides, with no tunnelling, diffusion or count of equivalent paths. Where two fragments meet, a constant is per site, and is to be multiplied by both coverages. The adsorbate's atoms vibrate harmonically on a rigid slab, with imaginary modes and those under 50 cm⁻¹ raised to that, which understates the entropy of what is loosely bound.", "°C": [200, 300, 400], "forward": {"rev-vdW-DF2_zero_point_change_to_the_top_eV": -0.03, "rev-vdW-DF2_prefactor_over_the_top_at_300_°C_per_s": "7.4e+12", "log10_rate_constant_per_s": {"rev-vdW-DF2": [9.4, 10.0, 10.5], "r²SCAN+rVV10": [9.3, 10.0, 10.4], "optB88-vdW": [8.4, 9.2, 9.8], "RPBE": [7.0, 8.1, 8.8], "range": [2.4, 1.9, 1.7], "range_without_RPBE": [1.0, 0.8, 0.7]}}, "backward": {"rev-vdW-DF2_zero_point_change_to_the_top_eV": -0.01, "rev-vdW-DF2_prefactor_over_the_top_at_300_°C_per_s": "8.9e+12", "log10_rate_constant_per_s": {"rev-vdW-DF2": [-5.7, -2.4, -0.1], "r²SCAN+rVV10": [-7.9, -4.2, -1.7], "optB88-vdW": [-4.9, -1.7, 0.5], "RPBE": [-3.0, -0.2, 1.8], "range": [4.9, 4.0, 3.5], "range_without_RPBE": [3.0, 2.5, 2.2]}}, "from_the_gas": {"about": "Of an ideal gas that is trapped at every collision, and then either leaves or takes this step, on 15 sites a nm².", "collisions_per_site_and_s_at_10_Pa": [4300.0, 3900.0, 3600.0], "log10_chance_per_collision": {"rev-vdW-DF2": [-2.4, -2.6, -2.8], "r²SCAN+rVV10": [-2.4, -2.6, -2.8], "optB88-vdW": [-2.0, -2.3, -2.5], "RPBE": [-14.0, -12.2, -10.9], "range": [12.0, 9.9, 8.4], "range_without_RPBE": [0.4, 0.3, 0.3]}}}, "in_rev-vdW-DF2": {"apart": {"SiCl2I2*": "no bond to the slab", "SiCl2I*": "Si to 1 Co", "I*": "I to 1 Co and 1 Si"}, "along_the_path": {"before": {"eV_against_the_top_on_the_structures_mesh": -0.07, "parting_Si2–I5_Å": 2.58, "bonded": "I to 1 Co and 1 Si"}, "top": {"eV_against_the_top_on_the_structures_mesh": 0.0, "parting_Si2–I5_Å": 2.81, "bonded": "I to 1 Si; I to 1 Co and 1 Si"}, "after": {"eV_against_the_top_on_the_structures_mesh": -1.13, "parting_Si2–I5_Å": 3.63, "bonded": "Si to 1 Si; I to 1 Co and 1 Si"}}, "at_the_top": {"bonds_to_the_slab_Å": {"I4–Si(s)": [3.12], "I5–Co(s)": [2.65], "I5–Si(s)": [2.88]}, "own_bonds_Å": {"Cl1–Si2": 2.08, "Si2–Cl3": 2.08, "Si2–I4": 2.54, "Si2–I5": 2.81}, "bader_charge_e": -0.15, "bader_charges_e": {"Cl1": -0.71, "Si2": 1.72, "Cl3": -0.72, "I4": -0.3, "I5": -0.14}, "work_function_eV": {"clean": 5.15, "with_it": 5.05}, "d_band_centre_of_the_bonded_atoms_when_clean_eV": -1.26, "largest_move_of_a_slab_atom_Å": 0.15, "wavenumbers_cm-1": "35i 14 23 30 43 45 58 73 100 110 117 193 305 467 518", "structure_Å": "Cl1 0.00 0.00 5.38; Si2 -0.69 -0.14 3.43; Cl3 -1.84 -1.86 3.33; I4 -2.23 1.86 3.12; I5 1.75 -0.55 2.09; Si(s) -2.22 1.94 0.00; Co(s) 1.55 -0.24 -0.53; Si(s) 3.56 -1.39 0.01"}}, "notes": ["SiCl2I2* is taken as it lands from the gas, with no full bond from its Si to the slab. A form with one may be much lower, and may be the one in which it lands on another face.", "In RPBE the reactant lies above the free molecule at this structure, so that method's rates here mean little."], "run_times": ["a search for a fragment's poses with the learned potential PET-MAD (113 atoms): 546 s on 16 vCPUs (AMD EPYC).", "a search for a step's saddles with the learned potential PET-MAD (113 atoms): 1,421 s on 16 vCPUs (AMD EPYC).", "rev-vdW-DF2 search for a saddle and its ends in our DFT code, with the learned potential PET-MAD choosing the steps, 2 runs (113 atoms): 466 to 980 s each on 16 vCPUs (AMD EPYC).", "rev-vdW-DF2 relaxation of a slab in our DFT code (108 atoms): 32 s on 16 vCPUs (AMD EPYC).", "rev-vdW-DF2 single point on a slab in our DFT code, with a search for lower electronic states, 3 runs (108 to 113 atoms): 27 to 418 s each on 16 vCPUs (AMD EPYC).", "r²SCAN+rVV10 single point on a slab in our DFT code, with a search for lower electronic states, 2 runs (108 to 113 atoms): 159 to 176 s each on 16 vCPUs (AMD EPYC).", "optB88-vdW single point on a slab in our DFT code, with a search for lower electronic states, 2 runs (108 to 113 atoms): 43 to 55 s each on 16 vCPUs (AMD EPYC).", "RPBE single point on a slab in our DFT code, with a search for lower electronic states, 2 runs (108 to 113 atoms): 38 to 49 s each on 16 vCPUs (AMD EPYC).", "searches for saddles and their ends with a learned potential, and not DFT (113 atoms): 8 s on one shared H100.", "rev-vdW-DF2 force constants of an adsorbate by finite differences in our DFT code (113 atoms): 429 s on 16 vCPUs (AMD EPYC)."]}